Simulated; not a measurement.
{"formula": "Mg2PdSn", "space_group": "P6_3/mmc", "property": "optical response and colour of a metal", "method": {"name": "r²SCAN", "program": "dft", "known_error": "In our tests on 21 metals, its reflectance near 633 nm missed the measured one by 4 percentage points in the median, but by 19 to 28 in copper, TiN and AuAl₂, and in an earlier test by 38 in VN."}, "notes": ["The spectrum is that of independent particles, without local fields or spin–orbit coupling. The free electrons' damping isn't calculated, but taken as 0.1 eV. The transitions between bands are smeared by 0.1 eV, and their lifetimes, which would smooth peaks and dips, are left out.", "A reflectance is a flat surface's at normal incidence, and the colour is that of its mirror reflection in daylight. They and ε are means over polarisations. The film is free-standing and has that mean ε, and the sunlight is AM1.5G. The sphere is far smaller than the wavelength, and a value for a range is a mean over photon energy. The dip is the lowest clear local minimum from 390 to 750 nm, and its place is only rough.", "The lowest plasmon is taken as the first energy at which ε₁ rises through zero with an ε₂ under 2, or under 5 if that zero is sharp. The strongest peak of energy loss can lie far higher. Over 8 eV ε₁ often grazes zero, so the plasmon can be many eV wide, and another zero could have counted. Its energy hasn't been tested against measurement."], "values": {"unscreened_plasma_energy_of_free_electrons_eV": 4.74, "least_unscreened_plasma_energy_over_polarisations_eV": 2.81, "polarisation_of_plasmon_and_onset": "across c", "lowest_plasmon_eV": 13.28, "interband_onset_eV": null, "reflectance_percent": {"450 nm": 56, "550 nm": 58, "633 nm": 60, "650 nm": 60}, "permittivity_at_633_nm": {"ε1": -2.0, "ε2": 27}, "dip_in_reflectance": {"wavelength_nm": 500, "reflectance_percent": 55}, "interband_ε2": {"0.5 eV": 20, "0.75 eV": 11, "1 eV": 13, "1.25 eV": 24, "1.5 eV": 28, "2 eV": 26, "3 eV": 18, "5 eV": 5.4}, "plasmonic_quality_−ε1/ε2_at_633_nm": 0.07, "colour_CIELAB": {"L*": 81, "a*": 2, "b*": 2, "C*": 3}, "sunlight_absorbed_by_an_opaque_piece_percent": 41, "daylight_through_a_10_nm_film_percent": 20, "width_of_hyperbolic_range_eV": 0.21, "absorption_of_a_small_sphere_in_water_um2_per_um3": {"400 to 700 nm": 13, "700 to 1350 nm": 4.4}, "mean_interband_ε2_from_800_to_2500_nm": 18}, "structure": {"cell": {"a": 4.618, "c": 8.534}, "sites": [["Mg", "4f", "1/3", "2/3", 0.5767], ["Pd", "2c", "1/3", "2/3", 0.25], ["Sn", "2b", 0, 0, 0.25]], "relaxed_in": "r²SCAN", "starting_structure": "a calculated one from the Alexandria database"}, "ground_state": {"method": "r²SCAN", "program": "dft", "energy_above_hull_meV_per_atom": 33, "magnetic_order": "none"}, "notes_on_the_results": {"notes": ["The free electrons' plasma energy is 4.74 eV (5.5 across c and 2.8 along c). The plasmon is given for light polarised across c, where the crystal conducts best. That polarisation's ε₁ first rises through zero at 1.04 eV, but with an ε₂ of 19 that is too damped to count as a plasmon. The lowest zero that is sharp, or has little loss, is the plasmon at 13.28 eV.", "Up to 8 eV, the mean ε₂ of the transitions between bands has a local peak of 30 at 1.7 eV. For light polarised across c, the ε₂ of the transitions between bands is already over 1 at 0.3 eV, the lowest energy that is looked at, so no onset is given. A clear window, in which it stays under 1 just above the plasmon, is looked for only where the plasmon lies under 5 eV.", "At 633 nm, by axis, ε is −3.6 + 26i across c and 1.3 + 30i along c.", "The absorption of a small sphere of it in water has no strong, clear peak between 0.5 and 5 eV, but rises to 96 μm² per μm³ by 5 eV. The sphere's plasmon needs ε₁ near −3.5 and a small ε₂.", "From 0.65 eV to 0.86 eV the crystal is hyperbolic: ε₁ is negative for one polarisation and positive for another, and in both larger in size than ε₂. The loss matters least at 0.71 eV, where ε is −41 + 24i across c and 11 + 6.5i along c. Its lower end is set by the positive ε₁, and just beyond it ε is 6.9 + 6.9i along c. Its upper end is set by the negative ε₁, and just beyond it ε is −17 + 17i across c."]}, "run_times": {"this_property": ["r²SCAN single point with independent-particle optics (8 atoms, 500 k-points, 109 bands, k·p interpolation between the k-points): 56 s on 4 vCPUs (AMD EPYC)."]}}